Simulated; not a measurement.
{"formula": "ScNi3Ga2", "space_group": "P6/mmm", "property": "optical response and colour of a metal", "method": {"name": "r²SCAN", "program": "dft", "known_error": "In our tests on 21 metals, its reflectance near 633 nm missed the measured one by 4 percentage points in the median, but by 19 to 28 in copper, TiN and AuAl₂, and in an earlier test by 38 in VN."}, "notes": ["The spectrum is that of independent particles, without local fields or spin–orbit coupling. The free electrons' damping isn't calculated, but taken as 0.1 eV. The transitions between bands are smeared by 0.1 eV, and their lifetimes, which would smooth peaks and dips, are left out.", "A reflectance is a flat surface's at normal incidence, and the colour is that of its mirror reflection in daylight. They and ε are means over polarisations. The film is free-standing and has that mean ε, and the sunlight is AM1.5G. The sphere is far smaller than the wavelength, and a value for a range is a mean over photon energy. The dip is the lowest clear local minimum from 390 to 750 nm, and its place is only rough.", "The lowest plasmon is taken as the first energy at which ε₁ rises through zero with an ε₂ under 2, or under 5 if that zero is sharp. The strongest peak of energy loss can lie far higher. Over 8 eV ε₁ often grazes zero, so the plasmon can be many eV wide, and another zero could have counted. Its energy hasn't been tested against measurement."], "caution": "The crystal's structure or ground state is in some doubt; see the notes after the results.", "values": {"unscreened_plasma_energy_of_free_electrons_eV": 5.16, "least_unscreened_plasma_energy_over_polarisations_eV": 3.49, "polarisation_of_plasmon_and_onset": "along c", "lowest_plasmon_eV": 8.39, "interband_onset_eV": null, "reflectance_percent": {"450 nm": 40, "550 nm": 50, "633 nm": 52, "650 nm": 55}, "permittivity_at_633_nm": {"ε1": -3.2, "ε2": 12}, "dip_in_reflectance": {"wavelength_nm": 460, "reflectance_percent": 39}, "interband_ε2": {"0.5 eV": 55, "0.75 eV": 51, "1 eV": 26, "1.25 eV": 22, "1.5 eV": 21, "2 eV": 12, "3 eV": 15, "5 eV": 5.9}, "plasmonic_quality_−ε1/ε2_at_633_nm": 0.26, "colour_CIELAB": {"L*": 75, "a*": 0, "b*": 9, "C*": 9}, "sunlight_absorbed_by_an_opaque_piece_percent": 40, "daylight_through_a_10_nm_film_percent": 34, "width_of_hyperbolic_range_eV": 0.0, "absorption_of_a_small_sphere_in_water_um2_per_um3": {"400 to 700 nm": 19, "700 to 1350 nm": 5.2}, "mean_interband_ε2_from_800_to_2500_nm": 34}, "structure": {"cell": {"a": 5.024, "c": 3.791}, "sites": [["Sc", "1a", 0, 0, 0], ["Ni", "3g", 0.5, 0, 0.5], ["Ga", "2c", "1/3", "2/3", 0]], "relaxed_in": "r²SCAN", "starting_structure": "a calculated one from the Alexandria database"}, "ground_state": {"method": "r²SCAN", "program": "dft", "energy_above_hull_meV_per_atom": 53, "magnetic_order": "none"}, "notes_on_the_results": {"notes": ["The free electrons' plasma energy is 5.16 eV (3.5 across c and 7.4 along c). The plasmon is given for light polarised along c, where the crystal conducts best. That polarisation's ε₁ first rises through zero at 2.76 eV, but with an ε₂ of 12 that is too damped to count as a plasmon. The lowest zero that is sharp, or has little loss, is the plasmon at 8.39 eV.", "Up to 8 eV, the mean ε₂ of the transitions between bands has a local peak of 15 at 3.1 eV. For light polarised along c, the ε₂ of the transitions between bands is already over 1 at 0.3 eV, the lowest energy that is looked at, so no onset is given. A clear window, in which it stays under 1 just above the plasmon, is looked for only where the plasmon lies under 5 eV.", "At 633 nm, by axis, ε is −1.4 + 13i across c and −6.9 + 12i along c. Depending on the polarisation, it reflects 49% across c and 60% along c, a contrast of 11 points.", "Between 0.5 and 5 eV, a small sphere of it in water absorbs with its most prominent peak at 4.96 eV, where its cross-section for each volume is 95 μm² per μm³ and ε is −2.9 + 3.1i for the polarisation that absorbs most. The sphere's plasmon needs ε₁ near −3.5 and a small ε₂.", "From 3.05 eV to 3.69 eV, ε₁ is negative for one polarisation and positive for another, and that is the widest of several such stretches. But to count as hyperbolic it has to be larger in size than ε₂ in both, and no such range is 0.05 eV wide. Within that stretch it comes nearest at 3.52 eV, where ε is 3.5 + 12i across c and −6.6 + 11i along c.", "The remaining notes are on the crystal's structure and ground state.", "The crystal lies 53 meV per atom above another structure of this formula, one from OQMD in space group P6_3/mmc."]}, "run_times": {"this_property": ["r²SCAN single point with independent-particle optics (6 atoms, 972 k-points, 95 bands, k·p interpolation between the k-points): 74 s on 4 vCPUs (AMD EPYC)."]}}